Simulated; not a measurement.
{"formula": "Li4Pt3O8", "space_group": "R-3m", "property": "orbital make-up of the electronic states", "method": {"name": "r²SCAN, with Löwdin's projections of the states", "program": "our DFT code", "known_error": "In our tests on 61 crystals, our DFT code and VASP agreed within 0.05 eV on a centre and 1 point on a share nine times in ten, but another choice of orbitals often changes a share by 10 to 60% of itself, and typically moves a centre by 0.1 eV, or by 0.3 for an early metal's d and 0.7 for a metal's p."}, "notes": ["Our DFT code projects the states on free atoms' orbitals, made orthogonal by Löwdin's method, and our own script averages over energy, so counts and shares are approximate.", "A shell's centre is the mean energy of the middle 80% of its filled states, over all its element's atoms, and its marks are the means around their 10% and 90% points. Its count includes its share of the bonds, so a formally empty shell has one too.", "What a shell has below the lowest energy that is counted, as in the 2s bands of N, O and F, is left out, so its count can be short.", "Energies are from the valence-band top, and states are counted down to −12 eV. A shell may have gaps between its marks, so its centre is a mean and needn't be a level. Weight in a distant band can pull a mark far out, and the centre too.", "The shares of the highest filled and the lowest empty state are means over any states that are degenerate with them. Those within 0.3 eV can differ, since a flatter band nearby can outweigh that state.", "The rest of the states lies in shells that aren't named, such as most elements' outer s, or in no orbital, as between the atoms. Most metals' empty p shells aren't projected on, so their neighbours' counts and shares take in part of that weight.", "These states are calculated without spin–orbit coupling, which would split Pt 5d.", "The remaining notes are on the crystal's structure and ground state.", "In our tests on compounds of Rh, Ir, Pd, Pt or Au with oxygen or a halogen, the gap in r²SCAN was typically 30 to 50% narrower than HSE06's, which may itself be too wide."], "structure": {"cell": {"a": 6.027, "c": 15.127}, "sites": [["Li", "3a", 0, 0, 0], ["Li", "3b", 0, 0, 0.5], ["Li", "6c", 0, 0, 0.3591], ["Pt", "9d", 0.5, 0, 0.5], ["O", "6c", 0, 0, 0.2328], ["O", "18h", 0.1611, 0.8389, 0.0938]], "relaxed_in": "r²SCAN", "starting_structure": "a calculated one from the Alexandria database"}, "values": {"filled_shells": {"Pt 5d": {"electrons_per_atom": 7.7, "centre_eV": -3.97, "lower_mark_eV": -7.4, "upper_mark_eV": -0.9}, "O 2p": {"electrons_per_atom": 5.0, "centre_eV": -3.9, "lower_mark_eV": -7.1, "upper_mark_eV": -1.1}}, "shares_within_0.3_eV_of_the_valence_band_top_percent": {"O 2p": 54, "Pt 5d": 43, "the rest": 4}, "shares_within_0.3_eV_of_the_conduction_band_bottom_percent": {"Pt 5d": 52, "O 2p": 33, "the rest": 15}, "shares_of_the_highest_filled_state_percent": {"O 2p": 55, "Pt 5d": 42, "the rest": 3}, "shares_of_the_lowest_empty_state_percent": {"Pt 5d": 51, "O 2p": 32, "the rest": 17}}, "ground_state": {"method": "r²SCAN", "program": "our DFT code", "energy_above_hull_meV_per_atom": 40, "magnetic_order": "none"}, "run_times": {"this_property": ["Our DFT code, r²SCAN single point with density of states (15 atoms, 5×5×5 k-mesh, 11×11×11 k-mesh for the density of states): 21 s on 16 vCPUs (Intel Xeon)."]}}